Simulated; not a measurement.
{"formula": "AcMgIO6", "space_group": "P312", "property": "effective masses", "method": {"name": "r²SCAN without spin–orbit coupling or phonons, as the bare bands' conductivity masses, averaged over each edge's carriers at 300 K", "program": "The DFT code and BoltzTraP2 26.3.1"}, "notes": ["A carrier's mass is the harmonic mean over directions.", "The distance to the next band is the least at one k-point, among the states within 0.1 eV of the edge.", "Spin–orbit coupling on its heavy atoms can change the masses markedly.", "Coordinates of k are in the reciprocal axes of the conventional cell.", "The remaining notes are on the crystal's structure and ground state.", "The gap in r²SCAN is typically 20 to 30% too narrow, by our tests."], "caution": "Some of these results are doubtful; see the notes after them.", "structure": {"cell": {"a": 5.261, "c": 5.324}, "sites": [["Mg", "1a", 0, 0, 0], ["Ac", "1d", "1/3", "2/3", 0.5], ["I", "1e", "2/3", "1/3", 0], ["O", "6l", 0.3608, 0.055, 0.7974]], "relaxed_in": "r²SCAN", "starting_structure": "a calculated one from the Alexandria database"}, "values": {"electron_mass_mₑ": 0.6, "electron_masses_by_direction_mₑ": {"in the ab plane": 0.63, "along c": 0.56}, "electron_density_of_states_mass_mₑ": 0.58, "effective_density_of_conduction_states_at_300_K_per_cm3": 1.1e+19, "conduction_bottom_at": "Γ", "distance_to_the_next_conduction_band_eV": 4.06, "hole_mass_mₑ": 4.9, "hole_masses_by_direction_mₑ": {"in the ab plane": 5.2, "along c": 4.4}, "hole_density_of_states_mass_mₑ": 14, "effective_density_of_valence_states_at_300_K_per_cm3": 1.3e+21, "valence_top_at": "near k = (0.24, 0, 0)", "distance_to_the_next_valence_band_eV": 0.03}, "ground_state": {"method": "r²SCAN", "program": "dft", "energy_above_hull_meV_per_atom": 0, "magnetic_order": "none"}, "notes_on_the_results": {"on_the_method": {"known_error": "We have no test on bands as narrow as its holes', whose masses depend strongly on the functional, and whose real carriers often hop as small polarons, while in our tests the electrons' masses of 12 semiconductors were 8% off HSE06's."}}, "run_times": {"this_property": ["r²SCAN single point with band energies, 3 runs (9 atoms, 81 k-points): from 6 s (bands at 1 k-point) to 15 s (bands at 65 k-points) on 4 vCPUs (AMD EPYC), summing to 33 s.", "r²SCAN single point with band energies, 3 runs (9 atoms, 81 k-points): from 13 s (bands at 287 k-points) to 15 s (bands at 320 k-points) on 16 vCPUs (AMD EPYC), summing to 41 s.", "BoltzTraP2, band interpolation and Boltzmann transport (9 atoms, 4 bands, 350 irreducible k-points): 6 s on 4 vCPUs (AMD EPYC).", "Together these used 14 vCPU-minutes."]}}